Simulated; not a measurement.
{"formula": "AgIn", "space_group": "P2_1/m", "property": "relaxed structure and formation energy", "method": {"name": "r²SCAN", "program": "dft", "known_error": "On alloys and other crystals with few anions or none in our tests, it missed measured formation enthalpies by 0.05 eV per atom and volumes by 1.5% on average. Its competing phases and elements may have used any of our builds. Put on one zero, their energies agreed within 0.13 meV per atom in nine of ten, but about one magnetic run in fifty ended in another state."}, "notes": ["A learned potential took the relaxation's first steps, and DFT finished it. No distortion of lower symmetry was looked for, except any that an order of spins or orbitals brings, so the crystal may be unstable against one.", "The hull is built from a list of measured and predicted phases of these elements, in the same method. Most of those were relaxed by a learned potential and then loosely by DFT, which in a few left the potential's cell as it was.", "In our tests the cohesive energies of 22 transition metals missed by 0.4 eV per atom on average, and a compound carries its elements' errors in proportion.", "The states at the Fermi level are averaged over about 0.1 eV.", "The formation energy is relative to fcc Ag and tetragonal In."], "values": {"formation_energy_eV_per_atom": -0.02, "energy_above_hull_meV_per_atom": 41, "cohesive_energy_eV_per_atom": 2.65, "band_gap_eV": 0.0, "states_at_fermi_level_per_eV_per_atom": 0.27, "unenhanced_sommerfeld_coefficient_mJ_per_K2_per_mol_of_atoms": 0.65, "density_g_per_cm3": 8.83, "volume_Å3_per_atom": 20.94, "magnetic_order": "none", "dimensions_of_bonding": 3, "is_polar": false, "nearest_neighbours_Å": {"Ag–Ag": 2.85, "Ag–In": 2.87}, "neighbours": {"Ag": "4 Ag (2 at 2.85 and 2 at 3.41 Å) and 7 In at 2.87 to 3.09 Å", "In": "7 Ag at 2.87 to 3.09 Å and 4 In (2 at 3.31 and 2 at 3.41 Å)"}, "lowest_mixture_of_other_formulas": [{"formula": "AgIn2", "space_group": "Fm-3m", "share_of_atoms": 0.6, "formation_energy_eV_per_atom": -0.066, "structure_is_by_analogy": true}, {"formula": "Ag3In", "space_group": "Pmmn", "share_of_atoms": 0.4, "formation_energy_eV_per_atom": -0.054, "structure_is_by_analogy": true}], "energy_above_that_mixture_meV_per_atom": 41}, "structure": {"cell": {"a": 3.407, "b": 4.583, "c": 5.513, "beta": 103.31}, "sites": [["Ag", "2e", 0.0821, 0.25, 0.1567], ["In", "2e", 0.3824, 0.25, 0.6876]], "relaxed_in": "r²SCAN", "before_relaxation": {"source": "a calculated one from the Alexandria database", "space_group": "P2_1/m", "cell": {"a": 3.531, "b": 4.522, "c": 5.653, "beta": 104.67}, "sites": [["Ag", "2e", 0.0841, 0.25, 0.162], ["In", "2e", 0.3627, 0.25, 0.6935]]}}, "notes_on_the_results": {"notes": ["Another structure of this formula, one from Alexandria in space group Pnma, lies 6 meV per atom below the crystal. That structure has a formation energy of −0.026 eV per atom and 21.0 Å³ per atom, and is listed with 8 atoms in its primitive cell. On its own mesh of k-points, that structure's gap is zero in r²SCAN.", "The AgIn₂ in the mixture lies 19 meV per atom below a measured form, which is in space group I4/mcm (COD 1509415).", "No lower state came from starting with parallel spins."]}, "run_times": {"relaxation_and_ground_state": ["The learned potential PET-MAD, first guess at the structure, which DFT may not use (4 atoms): 13 s on 4 vCPUs (Intel Xeon).", "r²SCAN single point, 4 runs (4 atoms): from 7 s (400 k-points, light settings) to 10 s (400 k-points, spin-polarised, light settings) on 4 vCPUs, summing to 37 s.", "r²SCAN relaxation, 5 runs (4 atoms, 440 k-points): from 30 s (14 steps) to 47 s (12 steps) on 4 vCPUs, summing to 3.2 min.", "r²SCAN relaxation, 2 runs (4 atoms): 31 s (2,508 k-points, 10 steps) and 31 s (2,520 k-points, 7 steps) on 16 vCPUs (AMD EPYC).", "r²SCAN single point with band energies (4 atoms, 546 k-points, bands at 706 k-points): 8 s on 16 vCPUs (AMD EPYC).", "Together these used 35 vCPU-minutes."]}}